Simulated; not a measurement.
{"formula": "AlVAsO6", "space_group": "P4_2nm", "property": "piezoelectric response", "method": {"name": "r²SCAN+U (U = 1 eV on V), from the Berry phases and stresses of strained cells, the Born charges and the vibrations at Γ, at 0 K, with those charges from Berry phases, and with the electronic permittivity in HSE06, in its magnetic order", "program": "dft", "known_error": "In our tests of r²SCAN on three crystals like wurtzite, d₃₃ was 2 to 20% from the measured one, and a soft crystal's coefficients, or those whose electrons' and atoms' parts largely cancel, can be much further off; none of those tests was on a magnet."}, "notes": ["Perturbation theory here doesn't take r²SCAN with spin, so the electronic permittivity, on which k² and g rest in part, is HSE06's. In our tests HSE06's electronic permittivity was 5% below the measured one in MnO, and 7 to 25% below PBEsol+U's in four oxides.", "The coefficients are the independent ones of one domain, in Voigt's notation, with x along a and y in the plane of a and b. e is for a held strain, and d for a free crystal. Both change sign in the inverted crystal.", "The remaining notes are on the crystal's structure and ground state.", "r²SCAN+U can choose the wrong magnetic order, or give one to a crystal that really has none.", "A U can give moments to a compound with one d electron that really has none, as it does the metal SrVO₃, and VO₂, whose ions really pair."], "values": {"largest_longitudinal_e_C_per_m2": 0.29, "largest_longitudinal_d_pC_per_N": 0.8, "largest_shear_d_pC_per_N": 2.0, "size_of_hydrostatic_d_pC_per_N": 0.0, "largest_longitudinal_g_mV_m_per_N": 5.4, "largest_thickness_coupling_k2_percent": 0.1, "largest_shear_thickness_coupling_k2_percent": 0.3, "largest_clamped_film_e31f_C_per_m2": 0.44, "largest_harvesting_figure_GPa": 1.1, "e_C_per_m2": {"e15": -0.34, "e31": -0.1, "e33": 0.29}, "d_pC_per_N": {"d15": -2.0, "d31": -0.4, "d33": 0.8}, "elastic_constants_GPa": {"C11": 353, "C12": 192, "C13": 165, "C33": 535, "C44": 168, "C66": 255}}, "structure": {"cell": {"a": 4.384, "c": 8.632}, "sites": [["Al", "2a", 0, 0, 0], ["V", "2a", 0, 0, 0.3319], ["As", "2a", 0, 0, 0.665], ["O", "4c", 0.1916, 0.1916, 0.8274], ["O", "4c", 0.1938, 0.1938, 0.5048], ["O", "4c", 0.2029, 0.2029, 0.1622]], "relaxed_in": "r²SCAN+U (U = 1 eV on V)", "starting_structure": "a calculated one from the Alexandria database"}, "ground_state": {"method": "r²SCAN+U", "program": "dft", "energy_above_hull_meV_per_atom": 0, "magnetic_order": "antiferromagnetic"}, "notes_on_the_results": {"notes": ["The longitudinal e is largest in size along c, at +0.29 C/m². Of that, +0.01 comes from the electrons with the atoms held, and +0.28 from the atoms' shifts, to which the vibration at 439 cm⁻¹ (41% V, 40% O and 11% As, by kinetic energy) gives +0.37.", "A plate's most nearly longitudinal thickness vibration has a coupling k² of up to 0.1%, with the plate's normal along c. Along it, the static permittivity with the cell held is 16.6, and the stiffness against stretching is 535 GPa. A shear thickness vibration's k² is up to 0.3%, with the normal along any direction normal to c. Its motion is along (x, y, z) = (0.00, 0.00, 1.00) if the normal lies along x, with an e of 0.34 C/m² in size and a stiffness at zero field of 168 GPa. The static permittivity along that normal is 23.0.", "In a film that its substrate holds in the plane, the transverse coefficient e₃₁,f, which is the charge on its faces for a stretch in the plane, is up to 0.44 C/m² in size, with the film's normal along (x, y, z) = (0.60, 0.60, 0.53). With that normal, e₃₁,f is +0.44 C/m² for a stretch along (x, y, z) = (−0.37, −0.37, 0.85), against −0.01 for one across that. Of the +0.44, +0.08 comes from the electrons with the atoms held, and +0.36 from the atoms' shifts, to which the vibration at 295 cm⁻¹ (59% O and 33% V, by kinetic energy) gives +0.47. The harvesting figure e₃₁,f²/ε is up to 1.1 GPa, with the normal along (x, y, z) = (0.59, 0.59, 0.54), where the film's relative permittivity is 21.1.", "In size, the largest longitudinal d is 0.8 pC/N, along any direction 60° from c. The largest voltage coefficient g of a plate with electrodes on its faces, which is d over the free crystal's permittivity, both along its normal, is 5.4 mV m/N, along c. The largest shear coefficient of any cut is 2.0 pC/N in size, with the field along any direction normal to c, and the shear in a plane that contains the field. The hydrostatic coefficient, which is the polarisation that an equal pressure on all sides gives, is 0.0 pC/N in size. For a field along the polar axis, in whichever sense gives the larger result, the least of the three principal strain coefficients is −0.4 pC/N. That is no further from zero than its error of 0.8 pC/N, so its sign isn't settled.", "For comparison, the crystal was relaxed again and calculated wholly in PBEsol, with a U of 2.4 eV on V. Its volume there is 0.5% larger. Its gap on the k-mesh is then 1.55 eV. That gives a largest longitudinal e of 0.28 C/m² and d of 0.8 pC/N. That relaxation, and any run in PBEsol with phonons or Berry phases, count in this record's times, but not in its values."]}, "run_times": {"this_property": ["r²SCAN+U finite-difference Γ-point phonons with their ground state (18 atoms, 100 k-points, spin-polarised): 7.1 min on 16 vCPUs (Intel Xeon).", "r²SCAN+U single point with Berry-phase polarisation, 27 runs (18 atoms, spin-polarised): from 13 s (196 k-points) to 78 s (256 k-points) on 16 vCPUs, summing to 15 min.", "HSE06 single point (18 atoms, 32 k-points, spin-polarised): 88 s on 16 vCPUs (Intel Xeon).", "HSE06 DFPT permittivity and Born charges with their ground state (18 atoms, 32 k-points, further k-points of its own for the field's response, spin-polarised): 14 min on 16 vCPUs (Intel Xeon).", "PBEsol+U single point, 5 runs (18 atoms, spin-polarised): from 9 s (36 k-points, light settings) to 34 s (216 k-points) on 4 vCPUs (AMD EPYC), summing to 79 s.", "PBEsol+U search for the lowest filling of the orbitals, 2 runs (18 atoms, 18 k-points, spin-polarised, light settings): 10 to 17 s each on 4 vCPUs (AMD EPYC).", "PBEsol+U relaxation (18 atoms, 64 k-points, spin-polarised, 5 steps): 11 s on 16 vCPUs (AMD EPYC).", "PBEsol+U single point with band energies, 3 runs (18 atoms, 216 k-points, spin-polarised): from 14 s (bands at 26 k-points) to 20 s (bands at 88 k-points) on 16 vCPUs (AMD EPYC), summing to 50 s.", "PBEsol+U DFPT Γ-point phonons, permittivity and Born charges with their ground state (18 atoms, 100 k-points, further k-points of its own for the field's response, spin-polarised): 3.1 min on 16 vCPUs (Intel Xeon).", "PBEsol+U single point with Berry-phase polarisation, 3 runs (18 atoms, 256 k-points, spin-polarised): 71 to 85 s each on 4 vCPUs (Intel Xeon), summing to 4.0 min.", "PBEsol+U single point with Berry-phase polarisation, 2 runs (18 atoms, 256 k-points, spin-polarised): 36 to 57 s each on 16 vCPUs (Intel Xeon).", "Together these used 12 vCPU-hours."]}}